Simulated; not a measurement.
{"material": "amorphous Ga₂O₃", "defect": "interstitial Cl", "method": "These results are calculated by density functional theory, in the hybrid HSE06 unless a key names another functional. The film is modelled by 6 periodic cells, with no surface, which were chosen from 8 for a low energy and a wide gap. First the learned potential PET-MAD-S 1.6 quenched them from the melt at about 50 K/ps, with springs to keep hot anions from pairing. r²SCAN then aged each by keeping whichever of over 100 local disturbances lowered it, and r²SCAN+rVV10 relaxed it to zero stress. Plain r²SCAN then relaxed its atoms once more. Each site is a random hollow of a cell. The film only relaxes about the defect, and isn't melted or annealed with it, so an impurity that was there during growth may be bonded otherwise. The search can move the defect by a bond or more, and to another place at each charge. Our plane-wave PAW DFT code relaxed each charge at fixed volume and spin, first in r²SCAN (500 eV) from distorted starts and from the neighbouring charges' structures, and then in HSE06 (450 eV) from the best of those, at the k-point (¼, ¼, ¼), with Γ too for the band edges. Spin–orbit coupling and zero-point motion are left out. Charged cells have Kumagai and Oba's correction, and vertical levels that of Gake et al., both in our own code, with the film's dielectric constants from perturbation theory in r²SCAN, at Γ in one to three of its cells.", "known_error": "In our tests, mostly on vacancies, H and main-group guests in oxides and nitrides, a site's thermodynamic level in HSE06 moved by 0.05 eV in VASP at the same structures (root mean square), by 0.2 in a cell four times as large, and by 0.2 with 60% more starts, which moved a mean of six sites by 0.1. Most hardly moved, and a few by 1 eV or more. Those starts moved HSE06's vertical levels by 0.4 eV, and formation energies in both HSE06 and r²SCAN by 0.2, apart from two sites in Si₃N₄. Where we compared them, HSE06's gaps of such cells lay from about 1.5 eV under measured ones (SiO₂ and AlN) to about 1 over (Nb₂O₅), so whether a level near an edge is in a real film's gap isn't settled.", "check_against_measurements": "In HSE06, eleven vertical levels in amorphous oxides were 0.9 eV from measured absorption, photoemission and detrapping energies (root mean square), which misses our bar of 0.6, though an absorption also has the attraction that these leave out. The error in a change was 1.2 eV, against 2.1 for predicting none. HSE06's thermodynamic levels in two silicate glasses failed against redox potentials in melts: under 80% of pairs were in order, and changes were worse than predicting none. A melt compensates each charge and these cells don't, and the errors follow the defect's charge, by about 1 eV for each unit.", "definitions": "A level is the Fermi level at which two relaxed charges are equal in energy, whatever barrier lies between them. A vertical level keeps the atoms of its first charge, and has no attraction between electron and hole. Each method's edges are its own highest filled and lowest empty levels of the same cell with nothing added. They can be tail states, and they and the film's own traps can lie on the miscoordinated atoms that a fast quench leaves. U is the level at which a charge gains an electron less that at which it loses one. It is given only at sites where every carrier is on or beside the defect, so its mean needn't be the difference of the mean levels. A carrier counts as spread if under about half of it lies in a sphere of 15 atoms' volume. So small a cell can't hold a shallow, hydrogen-like state. A state with no unpaired electron is spin-restricted. Each method has its own state of each charge, which is the lowest that it found, except that one with a spread carrier has to be 0.7 eV lower to count, and one with a carrier trapped elsewhere 0.5 eV. Charges that weren't tried can be lower, as the film itself can trap further carriers. A bond is any contact within 0.45 Å of the covalent radii's sum that no third atom bridges at over 80°. Formation energies have the Fermi level at the method's own valence edge, and exchange atoms with Cl₂ molecules. They leave out what the glass itself gained, where undoing the defect shows a gain. An atom's spin or share is that in its Voronoi cell.", "charges_tried": ["+1", "0", "−1"], "site": "2 of 6", "place_angstrom": [8.66, 8.91, 3.55], "the_host_cells_atoms_by_number_of_bonds_in_r2scan": {"Ga": {"4": 19, "5": 19, "6": 4}, "O": {"2": 2, "3": 53, "4": 8}}, "structure_before_relaxing_made_from_the_r2scan_host": {"lattice_angstrom": [[10.772, 0.074, 0.26], [0.074, 10.744, 0.221], [0.26, 0.223, 10.659]], "positions_angstrom": {"Ga1": [8.66, 9.15, 8.93], "Ga2": [5.09, 0.14, 0.2], "Ga3": [2.61, 4.61, 4.23], "Ga4": [6.27, 3.37, 10.54], "Ga5": [1.39, 2.46, 10.1], "Ga6": [2.58, 6.67, 6.36], "Ga7": [7.23, 2.0, 4.93], "Ga8": [5.84, 1.56, 8.2], "Ga9": [10.03, 5.46, 1.34], "Ga10": [8.7, 2.37, 1.81], "Ga11": [0.92, 3.1, 2.36], "Ga12": [4.63, 1.23, 5.63], "Ga13": [4.9, 5.85, 9.79], "Ga14": [5.24, 5.26, 2.27], "Ga15": [0.95, 8.96, 5.02], "Ga16": [7.4, 4.46, 7.57], "Ga17": [3.65, 9.39, 5.98], "Ga18": [5.76, 6.94, 7.0], "Ga19": [5.61, 9.08, 8.8], "Ga20": [10.11, 10.98, 7.26], "Ga21": [9.74, 5.95, 9.29], "Ga22": [10.93, 10.79, 10.36], "Ga23": [0.41, 8.39, 1.91], "Ga24": [4.31, 2.28, 2.69], "Ga25": [1.49, 1.57, 4.85], "Ga26": [3.27, 7.55, 3.47], "Ga27": [2.95, 7.79, 0.25], "Ga28": [2.09, 5.26, 9.38], "Ga29": [6.81, 7.63, 3.38], "Ga30": [5.12, 10.07, 3.13], "Ga31": [4.14, 4.08, 7.22], "Ga32": [7.16, 9.95, 5.97], "Ga33": [2.99, 10.2, 9.19], "Ga34": [10.86, 6.23, 4.3], "Ga35": [8.72, 1.88, 9.46], "Ga36": [8.7, 7.21, 5.88], "Ga37": [10.79, 3.38, 7.6], "Ga38": [7.86, 4.56, 4.27], "Ga39": [0.92, 8.17, 8.23], "Ga40": [8.25, 9.91, 1.34], "Ga41": [9.87, 0.3, 3.76], "Ga42": [7.17, 7.0, 0.48], "O43": [4.91, 7.31, 8.68], "O44": [9.12, 5.75, 4.71], "O45": [6.49, 4.9, 9.56], "O46": [9.9, 7.72, 8.8], "O47": [0.0, 9.32, 3.41], "O48": [5.4, 2.18, 4.23], "O49": [10.19, 9.26, 0.9], "O50": [7.25, 8.33, 9.73], "O51": [1.88, 8.6, 6.65], "O52": [7.67, 6.41, 7.15], "O53": [7.63, 8.35, 4.84], "O54": [10.49, 6.78, 2.52], "O55": [9.76, 1.83, 7.86], "O56": [1.87, 6.68, 4.57], "O57": [4.22, 7.48, 5.95], "O58": [7.63, 2.39, 0.34], "O59": [6.4, 0.94, 6.41], "O60": [3.78, 5.7, 3.22], "O61": [2.92, 0.62, 5.48], "O62": [0.81, 2.96, 5.79], "O63": [2.79, 2.83, 3.59], "O64": [4.08, 10.0, 7.77], "O65": [4.41, 2.29, 7.21], "O66": [3.24, 6.23, 10.67], "O67": [2.99, 4.82, 6.01], "O68": [8.68, 9.83, 7.24], "O69": [0.93, 4.59, 3.46], "O70": [6.25, 10.74, 9.34], "O71": [5.49, 6.38, 0.83], "O72": [2.75, 9.14, 4.31], "O73": [7.65, 3.6, 5.84], "O74": [6.44, 10.37, 1.71], "O75": [6.34, 8.75, 7.12], "O76": [7.81, 8.09, 1.88], "O77": [0.24, 10.02, 8.37], "O78": [5.3, 10.18, 4.97], "O79": [8.8, 10.69, 10.13], "O80": [8.27, 0.46, 4.75], "O81": [1.9, 0.68, 9.81], "O82": [10.39, 1.86, 10.51], "O83": [0.31, 10.75, 5.48], "O84": [5.05, 8.21, 3.03], "O85": [5.1, 2.04, 10.06], "O86": [1.62, 6.39, 7.92], "O87": [5.66, 5.04, 6.9], "O88": [9.98, 3.72, 1.88], "O89": [4.32, 9.54, 10.5], "O90": [10.46, 7.62, 5.7], "O91": [0.43, 1.56, 3.26], "O92": [6.69, 5.75, 3.37], "O93": [9.4, 4.57, 8.15], "O94": [3.77, 4.57, 8.93], "O95": [4.09, 0.6, 1.95], "O96": [7.28, 2.7, 8.48], "O97": [0.46, 5.71, 10.17], "O98": [2.0, 8.68, 9.66], "O99": [8.96, 0.56, 2.13], "O100": [8.76, 5.98, 10.94], "O101": [7.85, 2.97, 3.35], "O102": [5.19, 3.55, 1.62], "O103": [2.24, 8.05, 1.91], "O104": [1.3, 3.58, 8.66], "O105": [1.89, 3.05, 0.83], "Cl106": [8.66, 8.91, 3.55]}}, "gap_in_hse06_ev": 3.72, "gap_in_r2scan_ev": 2.51, "levels": [{"charges": "+1/0", "above_valence_edge_in_hse06_ev": 1.45, "below_conduction_edge_in_hse06_ev": 2.27, "above_valence_edge_in_r2scan_ev": 0.45}, {"charges": "0/−1", "above_valence_edge_in_hse06_ev": 0.73, "below_conduction_edge_in_hse06_ev": 2.98, "above_valence_edge_in_r2scan_ev": -0.06}, {"charges": "+1/−1", "above_valence_edge_in_hse06_ev": 1.09, "below_conduction_edge_in_hse06_ev": 2.63, "above_valence_edge_in_r2scan_ev": 0.2}], "vertical_levels": [{"from_charge": "0", "to_charge": "−1", "above_valence_edge_in_hse06_ev": 2.44, "below_conduction_edge_in_hse06_ev": 1.28}], "u_by_charge_in_hse06_ev": {"0": -0.72}, "states_in_hse06": [{"charge": "+1", "unpaired_electrons": 0, "carriers": "on or beside the defect", "lowest_of_the_charges_tried_at_fermi_levels": "below 1.09 eV", "formation_energy_in_hse06_ev": 0.78, "formation_energy_in_r2scan_ev": 1.37, "correction_included_in_hse06_ev": 0.31, "bonds_of_the_added_Cl": "O at 1.71, O at 2.12 Å", "new_bonds_between_anions": ["O53–Cl106 at 1.71 Å"], "other_minima": [{"uncorrected_energy_over_this_in_hse06_ev": 0.22, "unpaired_electrons": 0}], "unpaired_electrons_tried_in_either_method": [0, 2], "starts": {"HSE06": 2, "r²SCAN": 21}, "largest_force_ev_per_angstrom": 0.008, "relaxed_positions_of_atoms_that_moved_over_0.15_angstrom": {"Ga1": [8.81, 9.25, 8.9], "Ga16": [7.05, 4.37, 7.58], "Ga19": [5.74, 9.04, 8.67], "Ga20": [10.05, 11.13, 7.26], "Ga21": [9.97, 5.97, 9.38], "Ga29": [6.62, 7.66, 3.07], "Ga31": [3.97, 4.05, 7.27], "Ga32": [7.1, 10.09, 6.01], "Ga36": [9.32, 6.34, 6.64], "Ga37": [10.98, 3.44, 7.55], "Ga42": [7.28, 6.97, 0.33], "O44": [9.43, 5.32, 5.01], "O46": [9.9, 7.62, 8.52], "O50": [7.4, 8.32, 9.6], "O52": [7.6, 6.16, 7.18], "O53": [7.17, 8.8, 4.41], "O54": [10.31, 6.78, 2.61], "O55": [9.87, 1.97, 7.93], "O68": [8.53, 10.13, 7.34], "O69": [1.07, 4.64, 3.23], "O71": [5.65, 6.29, 0.83], "O73": [7.46, 3.62, 5.84], "O75": [6.43, 8.68, 6.98], "O76": [7.79, 8.1, 1.73], "O77": [-0.02, 9.94, 8.4], "O78": [5.16, 10.24, 4.97], "O81": [1.88, 0.69, 9.59], "O84": [4.88, 8.25, 2.86], "O87": [5.45, 5.04, 6.85], "O90": [10.52, 7.48, 5.71], "O93": [9.87, 4.95, 7.86], "O97": [0.6, 5.82, 10.31], "O103": [2.1, 7.96, 1.91], "Cl106": [8.69, 8.19, 4.91]}}, {"charge": "0", "unpaired_electrons": 1, "carriers": "on or beside the defect", "formation_energy_in_hse06_ev": 2.23, "formation_energy_in_r2scan_ev": 1.82, "bonds_of_the_added_Cl": "Ga at 2.22, Ga at 2.63 Å", "atoms_with_most_spin": [{"atom": "O80", "spin": 0.78, "from_the_added_atom_angstrom": 2.4, "bonds": "Ga at 1.91, Ga at 1.96 Å"}, {"atom": "Cl106", "spin": 0.17}], "other_minima": [{"uncorrected_energy_over_this_in_hse06_ev": -0.1, "unpaired_electrons": 1, "carriers": "some trapped elsewhere in the film"}], "unpaired_electrons_tried_in_either_method": [1], "starts": {"HSE06": 2, "r²SCAN": 18}, "largest_force_ev_per_angstrom": 0.015, "relaxed_positions_of_atoms_that_moved_over_0.15_angstrom": {"Ga14": [5.13, 5.27, 2.16], "Ga16": [7.24, 4.44, 7.57], "Ga17": [3.48, 9.49, 6.0], "Ga18": [5.6, 7.03, 6.72], "Ga21": [9.55, 5.93, 9.17], "Ga29": [6.74, 7.48, 3.47], "Ga32": [7.05, 10.02, 6.36], "Ga35": [8.98, 2.51, 9.34], "Ga36": [8.72, 6.79, 6.02], "Ga37": [11.03, 3.29, 7.61], "Ga41": [10.1, 0.36, 3.65], "O43": [4.81, 7.28, 8.56], "O44": [9.25, 5.46, 4.76], "O48": [5.43, 2.04, 4.16], "O52": [8.26, 6.03, 7.62], "O53": [7.03, 7.07, 5.26], "O55": [9.93, 1.79, 7.84], "O57": [4.06, 7.55, 5.84], "O58": [7.7, 2.54, 0.27], "O61": [2.89, 0.69, 5.63], "O65": [4.56, 2.36, 7.16], "O69": [1.05, 4.64, 3.36], "O73": [7.44, 3.72, 5.74], "O75": [6.41, 8.62, 7.24], "O78": [5.16, 10.18, 5.09], "O80": [8.75, 1.0, 4.91], "O87": [5.65, 5.19, 6.9], "O90": [10.27, 7.62, 5.57], "O91": [0.6, 1.59, 3.2], "O92": [6.76, 5.64, 3.02], "O93": [9.65, 4.16, 8.59], "O104": [1.55, 3.45, 8.64], "Cl106": [7.94, 9.64, 4.37]}}, {"charge": "−1", "unpaired_electrons": 0, "lowest_of_the_charges_tried_at_fermi_levels": "above 1.09 eV", "formation_energy_in_hse06_ev": 2.96, "formation_energy_in_r2scan_ev": 1.76, "correction_included_in_hse06_ev": -0.04, "bonds_of_the_added_Cl": "Ga at 2.23, Ga at 2.39 Å", "unpaired_electrons_tried_in_either_method": [0], "starts": {"HSE06": 1, "r²SCAN": 10}, "largest_force_ev_per_angstrom": 0.038, "relaxed_positions_of_atoms_that_moved_over_0.15_angstrom": {"Ga7": [7.37, 2.08, 4.94], "Ga14": [5.16, 5.3, 2.14], "Ga16": [7.21, 4.42, 7.59], "Ga17": [3.51, 9.49, 5.98], "Ga18": [5.59, 6.99, 6.68], "Ga20": [9.92, 11.09, 7.03], "Ga21": [9.54, 5.9, 9.18], "Ga22": [10.78, 10.85, 10.26], "Ga29": [6.78, 7.49, 3.46], "Ga32": [6.99, 9.99, 6.24], "Ga35": [8.98, 2.49, 9.37], "Ga36": [8.72, 6.76, 6.03], "Ga37": [11.03, 3.27, 7.63], "Ga41": [10.02, 0.43, 3.76], "O43": [4.82, 7.29, 8.56], "O44": [9.27, 5.43, 4.78], "O48": [5.54, 2.03, 4.15], "O52": [8.25, 5.99, 7.63], "O53": [7.01, 6.9, 5.25], "O55": [9.97, 1.76, 7.92], "O57": [4.05, 7.54, 5.81], "O58": [7.7, 2.56, 0.3], "O63": [2.96, 2.83, 3.71], "O65": [4.56, 2.36, 7.17], "O69": [1.07, 4.63, 3.35], "O73": [7.41, 3.73, 5.78], "O75": [6.38, 8.59, 7.15], "O77": [0.03, 9.95, 8.32], "O80": [8.89, 1.05, 5.14], "O83": [0.46, 10.74, 5.51], "O90": [10.27, 7.6, 5.59], "O91": [0.62, 1.58, 3.22], "O92": [6.78, 5.65, 2.98], "O93": [9.66, 4.14, 8.61], "O104": [1.54, 3.47, 8.66], "Cl106": [7.9, 9.43, 4.28]}}]}